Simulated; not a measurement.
{"formula": "K2MgI4", "space_group": "P2_1/m", "property": "electric field gradients and quadrupole couplings", "method": {"name": "r²SCAN+rVV10", "program": "dft", "known_error": "In our tests on 74 crystals, 83 quadrupole couplings of various elements lay typically 10% from the measured ones, and within 25% four times in five, though small ones can be far off."}, "notes": ["The gradients are for atoms at rest. Vzz is the tensor's principal value of largest size. A coupling is the size of eQVzz/h, for the isotope's tabulated quadrupole moment Q (Stone, IAEA, INDC(NDS)-0833, 2021). A site's number counts its element's sites in the structure's order.", "Spin–orbit coupling is left out, which can move the gradients at and beside I. In our tests it moved some heavy elements' by next to nothing, and Bi's in Bi₂Se₃ by over half.", "The remaining notes are on the crystal's structure and ground state.", "The gap of a halide in r²SCAN+rVV10 is typically 25 to 35% too narrow, by our tests.", "With spin–orbit coupling a gap in r²SCAN+rVV10 is usually too narrow, so it needn't be nearer the real one than the gap without."], "caution": "Some of these results are doubtful; see the notes after them.", "structure": {"cell": {"a": 7.949, "b": 8.117, "c": 9.435, "beta": 107.58}, "sites": [["K", "2e", 0.2239, 0.25, 0.0571], ["K", "2e", 0.2452, 0.25, 0.5605], ["Mg", "2e", 0.7687, 0.25, 0.1948], ["I", "2e", 0.5767, 0.25, 0.3876], ["I", "2e", 0.5775, 0.25, 0.9031], ["I", "4f", -0.0025, 0.0056, 0.7452]], "relaxed_in": "r²SCAN+rVV10", "starting_structure": "a calculated one from the Alexandria database"}, "values": {"sites": {"K1": {"Vzz_1e21_V_per_m2": 0.73, "asymmetry": 0.95, "isotope": "39K", "quadrupole_coupling_size_MHz": 1.07, "highest_NQR_line_MHz": 0.607}, "K2": {"Vzz_1e21_V_per_m2": -0.54, "asymmetry": 0.74, "isotope": "39K", "quadrupole_coupling_size_MHz": 0.79, "highest_NQR_line_MHz": 0.429}, "Mg": {"Vzz_1e21_V_per_m2": 0.37, "asymmetry": 0.12, "isotope": "25Mg", "quadrupole_coupling_size_MHz": 1.77, "highest_NQR_line_MHz": 0.529}, "I1": {"Vzz_1e21_V_per_m2": 21.2, "asymmetry": 0.05, "Vzz_axis": "towards a neighbouring Mg", "isotope": "127I", "quadrupole_coupling_size_MHz": 352, "highest_NQR_line_MHz": 106}, "I2": {"Vzz_1e21_V_per_m2": 21.0, "asymmetry": 0.03, "Vzz_axis": "towards a neighbouring Mg", "isotope": "127I", "quadrupole_coupling_size_MHz": 350, "highest_NQR_line_MHz": 105}, "I3": {"Vzz_1e21_V_per_m2": 12.9, "asymmetry": 0.04, "Vzz_axis": "towards a neighbouring Mg", "isotope": "127I", "quadrupole_coupling_size_MHz": 214, "highest_NQR_line_MHz": 64.2}}}, "ground_state": {"method": "r²SCAN+rVV10", "program": "dft", "energy_above_hull_meV_per_atom": 22, "magnetic_order": "none"}, "notes_on_the_results": {"notes": ["By Löwdin's projections, I1's p orbital along the axis of Vzz holds 1.82 electrons, and the two across it 1.94 each on average; I2's p orbital along the axis of Vzz holds 1.82 electrons, and the two across it 1.94 each on average; I3's p orbital along the axis of Vzz holds 1.84 electrons, and the two across it 1.93 each on average. These counts move charge from anions to cations, so they compare only between sites with like neighbours, and to about 0.03 electron. In our tests an imbalance of under 0.2 electron followed the gradient poorly.", "Where the asymmetry is near 1, Vzz's sign and axis say little.", "The remaining notes are on the crystal's structure and ground state.", "Learned potentials relaxed some other structures of this formula and put them higher, and DFT didn't calculate them, so one may still be lower."]}, "run_times": {"this_property": ["r²SCAN+rVV10 single point with electric field gradients (14 atoms, 72 k-points): 21 s on 16 vCPUs (Intel Xeon).", "r²SCAN+rVV10 single point (14 atoms, 72 k-points): 31 s on 16 vCPUs (Intel Xeon).", "Together these used 14 vCPU-minutes."]}}